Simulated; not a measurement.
{"formula": "Mg3Ag2Ga9", "space_group": "Immm", "property": "optical response and colour of a metal", "method": {"name": "r²SCAN", "program": "dft", "known_error": "In our tests on 21 metals, its reflectance near 633 nm missed the measured one by 4 percentage points in the median, but by 19 to 28 in copper, TiN and AuAl₂, and in an earlier test by 38 in VN."}, "notes": ["The spectrum is that of independent particles, without local fields or spin–orbit coupling. The free electrons' damping isn't calculated, but taken as 0.1 eV. The transitions between bands are smeared by 0.1 eV, and their lifetimes, which would smooth peaks and dips, are left out.", "A reflectance is a flat surface's at normal incidence, and the colour is that of its mirror reflection in daylight. They and ε are means over polarisations. The film is free-standing and has that mean ε, and the sunlight is AM1.5G. The sphere is far smaller than the wavelength, and a value for a range is a mean over photon energy.", "The lowest plasmon is taken as the first energy at which ε₁ rises through zero with an ε₂ under 2, or under 5 if that zero is sharp. The strongest peak of energy loss can lie far higher. Over 8 eV ε₁ often grazes zero, so the plasmon can be many eV wide, and another zero could have counted. Its energy hasn't been tested against measurement."], "structure": {"cell": {"a": 4.223, "b": 9.785, "c": 12.225}, "sites": [["Mg", "2a", 0, 0, 0], ["Mg", "4i", 0, 0, 0.2959], ["Ag", "4h", 0, 0.1725, 0.5], ["Ga", "2d", 0.5, 0, 0.5], ["Ga", "8l", 0, 0.2847, 0.1465], ["Ga", "8l", 0, 0.3729, 0.3485]], "relaxed_in": "r²SCAN", "starting_structure": "a calculated one from the Alexandria database"}, "values": {"unscreened_plasma_energy_of_free_electrons_eV": 5.1, "least_unscreened_plasma_energy_over_polarisations_eV": 4.52, "polarisation_of_plasmon_and_onset": "along a", "lowest_plasmon_eV": 13.67, "interband_onset_eV": null, "reflectance_percent": {"450 nm": 74, "550 nm": 73, "633 nm": 73, "650 nm": 73}, "permittivity_at_633_nm": {"ε1": -20, "ε2": 39}, "interband_ε2": {"0.5 eV": 88, "0.75 eV": 66, "1 eV": 60, "1.25 eV": 60, "1.5 eV": 55, "2 eV": 37, "3 eV": 17, "5 eV": 3.1}, "plasmonic_quality_−ε1/ε2_at_633_nm": 0.5, "colour_CIELAB": {"L*": 88, "a*": 0, "b*": -1, "C*": 1}, "sunlight_absorbed_by_an_opaque_piece_percent": 27, "daylight_through_a_10_nm_film_percent": 10, "width_of_hyperbolic_range_eV": 0.0, "absorption_of_a_small_sphere_in_water_um2_per_um3": {"400 to 700 nm": 7.3, "700 to 1350 nm": 2.6}, "mean_interband_ε2_from_800_to_2500_nm": 64}, "ground_state": {"method": "r²SCAN", "program": "dft", "energy_above_hull_meV_per_atom": 46, "magnetic_order": "none"}, "notes_on_the_results": {"notes": ["The free electrons' plasma energy is 5.10 eV (6.0 along a, 4.5 along b and 4.6 along c). The plasmon is given for light polarised along a, where the crystal conducts best. That polarisation's ε₁ first rises through zero at 1.26 eV, but with an ε₂ of 41 that is too damped to count as a plasmon. The lowest zero that is sharp, or has little loss, is the plasmon at 13.67 eV.", "For light polarised along a, the ε₂ of the transitions between bands is already over 1 at 0.3 eV, the lowest energy that is looked at, so no onset is given. A clear window, in which it stays under 1 just above the plasmon, is looked for only where the plasmon lies under 5 eV.", "At 633 nm, by axis, ε is −7.4 + 39i along a, −32 + 47i along b and −19 + 32i along c. Depending on the polarisation, it reflects 67% along a, 78% along b and 73% along c, a contrast of 11 points.", "The absorption of a small sphere of it in water has no strong, clear peak between 0.5 and 5 eV, but rises to 72 μm² per μm³ by 5 eV. The sphere's plasmon needs ε₁ near −3.5 and a small ε₂.", "From 0.71 eV to 1.51 eV, ε₁ is negative for one polarisation and positive for another. But to count as hyperbolic it has to be larger in size than ε₂ in both, and no such range is 0.05 eV wide. Within that stretch it comes nearest at 1.08 eV, where ε is −9.7 + 42i along a, 15 + 77i along b and −12 + 63i along c."]}, "run_times": {"this_property": ["r²SCAN single point with independent-particle optics (14 atoms, 288 k-points, 144-point k-mesh for the optics, 169 bands, k·p interpolation between the k-points): 3.0 min on 4 vCPUs (AMD EPYC)."]}}